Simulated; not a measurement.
{"formula": "B4C", "space_group": "R-3m", "property": "point defect", "of": {"defect": "interstitial H"}, "method": {"name": "HSE06 supercell at one k-point, with the atoms held where r²SCAN left them after a search in PBEsol, and corrected for its size", "program": "VASP 6.6.1, with our DFT code for the band gap and the permittivities, and pydefect 0.10.1 for the correction", "known_error": "Hydrogen's levels were 0.09 eV from measured ones on average in eight semiconductors."}, "notes": ["Charges from +1 to −1 were calculated, in a supercell of 120 atoms whose images lie 10.3 Å apart. There, at one mean-value k-point, away from Γ, VASP relaxed 14 defect structures with PBEsol, and then, with r²SCAN, the best at each charge that the defect held. A relaxation stops, often at its first step in the second functional, once it is predicted to gain under 4 meV more in the first or 8 meV in the second, and that gain is counted. One that runs out of steps may have up to 50 meV left. The size correction (after Kumagai and Oba) uses a static permittivity of 7.9 to 10.4 by axis.", "Only its likeliest places were calculated, so a lower one may have been missed. Only the nearest neighbours are listed, so longer bonds may be left out.", "The remaining notes are on the crystal's structure and ground state.", "A real form can lie above another if it is made at high pressure or temperature. DFT can also misrank two forms, as r²SCAN puts rutile above anatase, and hcp Co above bcc.", "The gap in r²SCAN is typically 20 to 30% too narrow, by our tests."], "caution": "Some of these results are doubtful; see the notes after them.", "values": {"host_band_gap_eV": 2.53, "stable_charges": [1, 0], "transition_levels": [{"charges": "+1/0", "above_valence_band_eV": 2.36, "below_conduction_band_eV": 0.17, "kind": "shallow donor"}]}, "structure": {"cell": {"a": 5.632, "c": 12.076}, "sites": [["B", "18h", 0.1079, 0.8921, 0.3861], ["B", "18h", 0.166, 0.834, 0.1404], ["C", "3a", 0, 0, 0], ["C", "6c", 0, 0, 0.1098]], "relaxed_in": "r²SCAN", "starting_structure": "a calculated one from the Alexandria database"}, "ground_state": {"method": "r²SCAN", "program": "our DFT code", "energy_above_hull_meV_per_atom": 78, "magnetic_order": "none"}, "notes_on_the_results": {"notes": ["VASP then ran HSE06 on three of the defect's structures and on the perfect cell, with the atoms held. Those are the states that were stable in r²SCAN or might become so, and the hybrid hasn't tested any other charge. The valence-band top is the perfect cell's highest level, moved by r²SCAN's step from its k-point to the true top, and the gap of 2.5 eV is HSE06's by our DFT code.", "As the Fermi level rises through the gap, the defect's charge goes from +1 to 0. (+1/0) is shallow: no deeper state of its electron was found, and a hydrogen-like model with a calculated band mass of 0.95 free-electron masses binds it by roughly 0.17 eV. No negative state was found to be stable in the gap.", "Counting from the valence-band top, the study from r²SCAN's energies, in the same gap, has (+1/0) shallow, about 0.17 eV from the conduction-band bottom by a hydrogen-like model.", "At a charge of +1, it has 2 B at 1.24 to 1.27 Å.", "These further numbers aren't settled. Another state at a charge of 0 isn't counted, since some of the charge is in a band. If it is counted, then by HSE06's own states, at +1 and 0, (+1/0) lies 0.26 eV below the conduction-band bottom. The energy of so spread an electron depends on the cell. At its one k-point, the perfect crystal's lowest empty level lies 0.19 eV above the conduction-band bottom, and the electron gains up to 0.15 eV by exchange with itself.", "A shallow level's depth isn't the hybrid's own, since the model takes its mass and permittivity from the study in r²SCAN. HSE06 often makes so wide a gap too narrow, by a few tenths of an eV or, in the widest, by over 2 eV, so levels may lie further from one edge or both than is given, and one just inside the true gap may be missed.", "The remaining notes are on the crystal's structure and ground state.", "The crystal lies 78 meV per atom above another structure of this formula, one from the Materials Project in space group Cm."]}, "run_times": {"this_property": ["Our DFT code, r²SCAN single point (15 atoms, 80 k-points): 3 s on 4 vCPUs (AMD EPYC).", "Our DFT code, HSE06 single point with band energies (15 atoms, 80 k-points, bands at 5 k-points): 31 s on 16 vCPUs (AMD EPYC).", "Our DFT code, r²SCAN single point with band energies (15 atoms, 175 k-points, bands at 4 k-points): 7 s on 4 vCPUs (AMD EPYC).", "Our DFT code, r²SCAN DFPT Γ-point phonons, permittivity and Born charges with their ground state (15 atoms, 175 k-points, further k-points of its own for the field's response): 18 s on 16 vCPUs (AMD EPYC).", "pydefect, finite-size charge corrections, 15 runs: 2 to 3 s each on 4 vCPUs (AMD EPYC), summing to 33 s.", "Its runs, timed or not, include those on the perfect crystal, and the semilocal search for the defect's structures."]}}